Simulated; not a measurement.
{"formula": "Pd3Cu2Si", "space_group": "Cmmm", "property": "plasma frequency and Fermi velocity", "method": {"name": "r²SCAN", "program": "The DFT code and BoltzTraP2 26.3.1", "known_error": "In our tests on 28 metals, its plasma frequencies missed the measured ones by 13% in the median and were mostly too high, most of all in the magnets Fe and FeSn, at 1.7 and 2.6 times the measured."}, "notes": ["BoltzTraP2 interpolated the bands from 3860 irreducible k-points. The sums over the Fermi surface are at 300 K, without spin–orbit coupling. The plasma frequency is Drude's, unscreened. All electrons are taken to have one mean free path λ, which isn't calculated. Correlations that make electrons heavier are left out."], "structure": {"cell": {"a": 4.03, "b": 12.192, "c": 6.482}, "sites": [["Pd", "4k", 0, 0, 0.2513], ["Pd", "8n", 0, 0.3284, 0.2726], ["Cu", "2b", 0.5, 0, 0], ["Cu", "2c", 0.5, 0, 0.5], ["Cu", "4i", 0, 0.1686, 0], ["Si", "4j", 0, 0.1537, 0.5]], "relaxed_in": "r²SCAN", "starting_structure": "a calculated one from the Alexandria database"}, "values": {"plasma_frequency_eV": 5.68, "rms_fermi_velocity_1e5_m_per_s": 7.12, "resistivity_times_mean_free_path_1e-16_ohm_m2": 11.9, "lowest_plasma_frequency_eV": 4.86, "highest_plasma_frequency_eV": 6.8, "resistivity_times_mean_free_path_along_best_axis_1e-16_ohm_m2": 9.21, "resistivity_times_mean_free_path_along_worst_axis_1e-16_ohm_m2": 15.7}, "ground_state": {"method": "r²SCAN", "program": "dft", "energy_above_hull_meV_per_atom": 58, "magnetic_order": "none"}, "notes_on_the_results": {"notes": ["The plasma frequency is 6.80 eV along c, 5.19 along a and 4.86 along b, with a root mean square of 5.68. On their own k-mesh, these sums have 0.32 states per eV and atom at the Fermi level.", "The resistivity times λ is 9.21 × 10⁻¹⁶ Ω m² along c, 12.4 along a and 15.7 along b, with a harmonic mean of 11.9."]}, "run_times": {"this_property": ["r²SCAN single point with band energies, 14 runs (12 atoms, 300 k-points): from 9 s (bands at 99 k-points) to 56 s (bands at 565 k-points) on 16 vCPUs, summing to 8.1 min.", "BoltzTraP2, band interpolation and Boltzmann transport, 4 runs (12 atoms, 6 bands): from 8 s (99 irreducible k-points) to 19 s (1,463 irreducible k-points) on 4 vCPUs (AMD EPYC), summing to 45 s.", "BoltzTraP2, band interpolation and Boltzmann transport (12 atoms, 6 bands, 3,860 irreducible k-points): 49 s on 32 vCPUs (AMD EPYC).", "Together these used 2.6 vCPU-hours."]}}